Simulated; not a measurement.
{"molecule": "LuI", "what": "How lutetium monoiodide ionises, takes up an electron and breaks into ions, in the gas", "formula": "ILu", "about": "Each species is calculated as one molecule in vacuum, in its lowest form found. Molecules are chosen to fill series, and some have never been made.", "series": ["The ions of MI, in the gas", "The ions of LuX, in the gas", "The ions of LuIₙ, in the gas", "Ions by the loss of I from MI, in the gas", "Ions by the loss of X from LuX, in the gas", "Ions by the loss of I from LuIₙ, in the gas"], "method": {"program": "PySCF 2.15.1, with density fitting. Our own code converges most of its orbitals, by direct minimisation, moves the atoms, and does some of its sums in a faster order.", "structures": "Relaxed in ωB97X-D3(BJ) and def2-TZVP (def2-SVP on C and H past 12 atoms), with core potentials beyond Kr, and with diffuse s and p functions for an anion. Differences of its forces gave the harmonic vibrations. Hirshfeld's charges and spins rest on spherical, spin-restricted Hartree–Fock atoms in their ground configurations, with fractional fillings.", "search": "A neutral's shapes, conformers and spins were searched with the learned potential OrbMol-v2, and then with DFT. Each ion was relaxed in its likely spins, first in def2-SVP, from the neutral's structure, from forms that the potential proposed and, with up to 8 atoms, from stretched and bent ones. It's the lowest form that any start reached, even if its bonds changed. Other isomers weren't searched for, and may lie lower.", "energies": "Differences of single points on those structures, with all electrons and scalar relativity (X2C), in x2c-TZVPPall with diffuse s, p and d functions (on H, x2c-TZVPall with a diffuse s). Each electronic state is the lowest found in ωB97X-D3(BJ), and the other methods start from it. Open shells are unrestricted, and so is a singlet where that was found to lower it. The main method is ωB97M-V, whose VV10 term is added after convergence, and B2GP-PLYP is a double hybrid. Each species has the spin that is lowest in ωB97M-V, unless all three other functionals put another lower. PBE0, and r²SCAN more so, tend to spread a hole or an extra electron too widely, which makes such ions too stable. An anion counts only if it holds its electron, in ωB97M-V and at its own structure, since the energy of one that doesn't depends on the basis.", "CCSD(T)": "On BHandHLYP's determinant of the same state, in x2c-QZVPPall with diffuse s to f functions (on H, x2c-TZVPPall with diffuse s and p). The empty orbitals are cut to the natural ones with fillings over about 10⁻⁴, and MP2 adds the rest. The valence is correlated, with the outer core of groups 1 to 12 and the filled d shell of groups 13 and 14. It isn't extrapolated to a complete basis.", "shared_terms": "Every method's value includes the same spin–orbit shift, from two-component X2C with Boettger's screening, in a split-valence basis, with 30% exact and 70% non-collinear Slater exchange, whose spin part is scaled where a transition metal's spin would otherwise change. In tests that scaling itself lowered a state by up to 0.14 eV (2% of an ionisation energy), and which states had it isn't recorded. The shift can also miss much of a degenerate level's lowering, which matters most in small radicals of heavy metals. Adiabatic values and thresholds are for 0 K, with the same unscaled zero-point energies. Vertical ones have none. An affinity is positive where the anion lies below the neutral."}, "checks_against_measurements": ["On 24 measured vertical ionisation energies of transition metals' compounds (d⁰ and d¹⁰ halides and oxides, metallocenes and two carbonyls), ωB97M-V is off by a mean of 0.22 eV (2.3%), which passes the limit of 5% that was set beforehand, as do its trends. It had no case like this one, so this counts as unchecked.", "On 23 measured adiabatic ionisation energies of transition metals' compounds (small oxides, carbonyls, Cp compounds and three monofluorides), ωB97M-V is off by a mean of 0.22 eV (2.9%), which passes the limit of 5% that was set beforehand, as do its trends. It had no case like this one, so this counts as unchecked.", "On 36 measured adiabatic electron affinities of transition metals' compounds (mostly oxides and carbonyls, with only two halides), ωB97M-V is off by a mean of 0.20 eV (9.8%), which passes the limit of 12% that was set beforehand, as do its trends. It had no case like this one, so this counts as unchecked.", "On 14 measured vertical detachment energies (two thirds of them of metal halides' closed-shell anions), ωB97M-V is off by a mean of 0.13 eV (2.7%), but that is too few to judge. It gave no value for 1 more. Its mean signed error is -2.0%, and its largest is 0.22 eV. Its differences between related molecules are 17% off, and 5 of the 5 that are clearly not zero have the right sign. The other methods' mean errors are PBE0-D3(BJ) 11.1% on 14, r²SCAN-D4 15.0% on 14, B2GP-PLYP-D3(BJ) 5.4% on 14, CCSD(T) 1.2% on 14.", "On 16 measured thresholds of dissociative ionisation (of halomethanes, three hydrides and three carbonyls), ωB97M-V is off by a mean of 0.25 eV (2.1%), which passes the limit of 3% that was set beforehand, as do its trends. It had no case like this one, so this counts as unchecked.", "Vertical affinities and the other thresholds have no check of their own."], "check_of_the_search": "120 of these molecules, of up to 25 atoms, were drawn at random and calculated again from other starts, with twice the search. Of 63 main-group ones, 59 kept their ionisation energies and adiabatic affinity within 0.05 eV (about 0.5% of an ionisation energy), and in 1 a value changed by over 0.2 eV or only one search found the ion. Of 57 with a transition metal, 54 kept their ionisation energies and adiabatic affinity within 0.05 eV (about 0.5% of an ionisation energy), and in none a value changed by over 0.2 eV or only one search found the ion.", "check_in_a_second_code": "Psi4 1.11 repeated ωB97M-V's single points for 56 small molecules drawn at random, from its own first guess and with no search for the electronic state. Of 99 adiabatic ionisation energies and affinities, 88 agree within 0.02 eV (about 0.2% of an ionisation energy, or 1% of an affinity), and 9 differ by over 0.1 eV. In 8 of those Psi4's total energies are the higher, as they would be if it stopped in a higher state. The median difference is 0.3 meV. ", "doubts": ["One determinant may give only part of the spin–orbit lowering of the free Lu, so thresholds that produce it may be too high.", "ωB97X-D3(BJ)'s bonds from iodine to heavy atoms are often 1 to 2% shorter than PBE0-D3(BJ)'s, and probably too short and stiff. We estimate that this lowers every method's vertical affinity and detachment energy by about 0.05 eV for each iodine, and by up to 0.3 eV (10 to 17%) in SnI4.", "Some of these results are doubtful; see the notes after them."], "ionisation": {"vertical_ionisation_energy": {"eV": {"ωB97M-V": 7.1, "PBE0-D3(BJ)": 6.81, "r²SCAN-D4": 6.67, "B2GP-PLYP-D3(BJ)": 6.86, "CCSD(T)": 6.94}, "agreement": "They agree on its sign, and span 0.43 eV (6% of ωB97M-V's).", "of_which_eV": {"spin–orbit": 0.0}}, "adiabatic_ionisation_energy": {"eV": {"ωB97M-V": 7.12, "PBE0-D3(BJ)": 6.82, "r²SCAN-D4": 6.68, "B2GP-PLYP-D3(BJ)": 6.89, "CCSD(T)": 7.0}, "agreement": "They agree on its sign, and span 0.44 eV (6% of ωB97M-V's).", "of_which_eV": {"zero-point": 0.0, "spin–orbit": 0.0}}, "the_ion's_relaxation_from_the_neutral's_structure_in_ωB97M-V_eV": 0.01, "the_orbital_that_is_emptied_in_ωB97M-V": {"percent_on": {"Lu 6s": 79, "I 5p": 8, "Lu 5d": 5, "beyond the free atoms' filled and partly filled shells": 6}, "rms_radius_Å": 2.1, "without_that_electron_it_is_a": "doublet"}}, "attachment": {"vertical_electron_affinity": {"eV": {"ωB97M-V": 0.21, "PBE0-D3(BJ)": 0.47, "r²SCAN-D4": 0.62, "B2GP-PLYP-D3(BJ)": 0.24, "CCSD(T)": 0.4}, "agreement": "They agree on its sign, and span 0.41 eV (195% of ωB97M-V's).", "of_which_eV": {"spin–orbit": 0.13}}, "adiabatic_electron_affinity": {"eV": {"ωB97M-V": 0.3, "PBE0-D3(BJ)": 0.56, "r²SCAN-D4": 0.7, "B2GP-PLYP-D3(BJ)": 0.33, "CCSD(T)": 0.5}, "agreement": "They agree on its sign, and span 0.40 eV (133% of ωB97M-V's).", "of_which_eV": {"zero-point": 0.0, "spin–orbit": 0.13}}, "anion's_vertical_detachment_energy": {"eV": {"ωB97M-V": 0.27, "PBE0-D3(BJ)": 0.53, "r²SCAN-D4": 0.68, "B2GP-PLYP-D3(BJ)": 0.29, "CCSD(T)": 0.45}, "agreement": "They agree on its sign, and span 0.41 eV (152% of ωB97M-V's).", "of_which_eV": {"spin–orbit": 0.13}}, "the_ion's_relaxation_from_the_neutral's_structure_in_ωB97M-V_eV": -0.09, "the_extra_electron's_orbital_in_the_relaxed_anion_in_ωB97M-V": {"percent_on": {"Lu 5d": 28, "beyond the free atoms' filled and partly filled shells": 70}, "rms_radius_Å": 3.5, "without_that_electron_it_is_a": "singlet"}}, "breaking": {"a_threshold_is": "The least energy that an electron has to bring, for two parts at rest in their lowest forms. An ion can appear later than that, since no barrier or rate of breaking is calculated, and attachment happens only at the molecule's resonances, which aren't calculated either. A negative threshold means that the step gives out energy. To break a bond into neutrals or an ion pair, an electron usually has to excite the molecule first, which can take several eV more than the energy given. Only the breaks that are listed were calculated, and another, such as one within a ligand or the loss of H2 or HX, may need less.", "breaks": [{"parts": [{"species": "Lu", "name": "lutetium atom", "spins": {"Lu": "doublet", "Lu⁺": "singlet"}, "in_ωB97M-V_eV": {"adiabatic ionisation energy": 5.27}, "notes": ["The lowest form found of Lu⁻ doesn't hold its electron in ωB97M-V."]}, {"species": "I", "name": "iodine atom", "spins": {"I": "doublet", "I⁺": "triplet", "I⁻": "singlet"}, "in_ωB97M-V_eV": {"adiabatic ionisation energy": 10.32, "adiabatic electron affinity": 2.92}}], "thresholds": [{"bond dissociation energy at 0 K": "LuI → Lu + I", "eV": {"ωB97M-V": 3.93, "PBE0-D3(BJ)": 3.95, "r²SCAN-D4": 3.84, "B2GP-PLYP-D3(BJ)": 4.22, "CCSD(T)": 4.01}, "agreement": "They agree on its sign, and span 0.38 eV (10% of ωB97M-V's).", "of_which_eV": {"zero-point": -0.01, "spin–orbit": -0.4}}, {"dissociative ionisation": "e⁻ + LuI → Lu⁺ + I + 2 e⁻", "eV": {"ωB97M-V": 9.2, "PBE0-D3(BJ)": 9.5, "r²SCAN-D4": 9.72, "B2GP-PLYP-D3(BJ)": 9.37, "CCSD(T)": 9.21}, "agreement": "They agree on its sign, and span 0.52 eV (6% of ωB97M-V's).", "of_which_eV": {"zero-point": -0.01, "spin–orbit": -0.25}, "dissociation_energy_of_LuI⁺_into_these_in_ωB97M-V_eV": 2.08}, {"dissociative ionisation": "e⁻ + LuI → Lu + I⁺ + 2 e⁻", "eV": {"ωB97M-V": 14.25, "PBE0-D3(BJ)": 14.31, "r²SCAN-D4": 14.22, "B2GP-PLYP-D3(BJ)": 14.49, "CCSD(T)": 14.26}, "agreement": "They agree on its sign, and span 0.27 eV (2% of ωB97M-V's).", "of_which_eV": {"zero-point": -0.01, "spin–orbit": -0.61}, "dissociation_energy_of_LuI⁺_into_these_in_ωB97M-V_eV": 7.13}, {"dissociative attachment": "e⁻ + LuI → Lu + I⁻", "eV": {"ωB97M-V": 1.01, "PBE0-D3(BJ)": 0.98, "r²SCAN-D4": 0.84, "B2GP-PLYP-D3(BJ)": 1.31, "CCSD(T)": 1.07}, "agreement": "They agree on its sign, and span 0.47 eV (47% of ωB97M-V's).", "of_which_eV": {"zero-point": -0.01, "spin–orbit": -0.09}, "dissociation_energy_of_LuI⁻_into_these_in_ωB97M-V_eV": 1.31}, {"ion pair": "e⁻ + LuI → Lu⁺ + I⁻ + e⁻", "eV": {"ωB97M-V": 6.28, "PBE0-D3(BJ)": 6.53, "r²SCAN-D4": 6.72, "B2GP-PLYP-D3(BJ)": 6.46, "CCSD(T)": 6.28}, "agreement": "They agree on its sign, and span 0.44 eV (7% of ωB97M-V's).", "of_which_eV": {"zero-point": -0.01, "spin–orbit": 0.06}}]}], "notes": ["In ωB97M-V the lowest dissociative ionisation here is e⁻ + LuI → Lu⁺ + I + 2 e⁻, at 9.20 eV. It's the lowest in the other methods too."]}, "structures": [{"species": "LuI", "spin": "singlet", "spins_relaxed": ["singlet", "triplet"], "starts_relaxed": {"by the learned potential": 18, "by DFT": 6}, "in_ωB97X-D3(BJ)": {"parts": [{"part": "Lu", "count": 1, "Hirshfeld_charge_e": 0.26}, {"part": "I", "count": 1, "distances_Å": {"Lu–I": 2.698}, "Hirshfeld_charge_e": -0.26}], "zero_point_energy_eV": 0.013, "harmonic_wavenumbers_cm⁻¹": "202", "atoms_Å": "Lu 0.000 0.000 0.000; I 0.359 0.954 2.498"}}, {"species": "LuI⁺", "spin": "doublet", "⟨S²⟩_in_ωB97M-V": 0.75, "starts_relaxed": {"by DFT": 4}, "in_ωB97X-D3(BJ)": {"parts": [{"part": "Lu", "count": 1, "Hirshfeld_charge_e": 1.01, "Hirshfeld_spin": 0.94}, {"part": "I", "count": 1, "distances_Å": {"Lu–I": 2.588}, "Hirshfeld_charge_e": -0.01, "Hirshfeld_spin": 0.06}], "zero_point_energy_eV": 0.015, "harmonic_wavenumbers_cm⁻¹": "246", "atoms_Å": "Lu 0.000 0.000 0.000; I 0.391 0.880 2.402"}}, {"species": "LuI⁻", "spin": "doublet", "⟨S²⟩_in_ωB97M-V": 0.77, "spins_relaxed": ["doublet", "quartet"], "starts_relaxed": {"by DFT": 5}, "in_ωB97X-D3(BJ)": {"parts": [{"part": "Lu", "count": 1, "Hirshfeld_charge_e": -0.6, "Hirshfeld_spin": 0.99}, {"part": "I", "count": 1, "distances_Å": {"Lu–I": 2.776}, "Hirshfeld_charge_e": -0.4, "Hirshfeld_spin": 0.01}], "zero_point_energy_eV": 0.01, "harmonic_wavenumbers_cm⁻¹": "167", "atoms_Å": "Lu 0.000 0.000 0.000; I 0.443 0.967 2.564"}}], "notes_on_the_results": {"doubts": ["The spin–orbit shift, which is only rough for a transition metal's ions, is 0.61 eV for e⁻ + LuI → Lu + I⁺ + 2 e⁻ (and over 0.1 eV for the vertical electron affinity, the adiabatic electron affinity, the anion's vertical detachment energy and 2 more thresholds).", "LuI⁻ holds its electron so weakly that more diffuse functions might bind it markedly more."]}, "run_times": ["search over shapes, conformers and spins, with the learned potential OrbMol-v2 (2 atoms): 10 s on 4 vCPUs (AMD EPYC).", "ωB97X-D3(BJ) relaxations of a neutral species, with its vibrations, and its single points in four functionals and with spin–orbit coupling, and its ions at that structure, its Hartree–Fock orbitals and its dipole in small fields, in PySCF, 3 runs (1 to 2 atoms): 43 to 666 s each on 4 vCPUs (AMD EPYC).", "CCSD(T) in a quadruple-zeta basis, in PySCF, 8 runs (1 to 2 atoms): 11 to 367 s each on 4 vCPUs (AMD EPYC).", "ωB97X-D3(BJ) relaxations of a cation, with its vibrations, and its single points in four functionals and with spin–orbit coupling, in PySCF, 3 runs (1 to 2 atoms): 61 to 339 s each on 4 vCPUs (AMD EPYC).", "ωB97X-D3(BJ) relaxations of an anion, with its vibrations, and its single points in four functionals and with spin–orbit coupling, in PySCF, 2 runs (1 to 2 atoms): 39 to 812 s each on 4 vCPUs (AMD EPYC).", "ωB97X-D3(BJ) relaxations of an anion, in PySCF (1 atoms): 185 s on 4 vCPUs (AMD EPYC)."]}